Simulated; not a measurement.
{"formula": "C4H8CuN2O6", "space_group": "P2_1/c", "property": "refractive index and optical absorption", "method": {"name": "r²SCAN+rVV10 by independent particles, moved to HSE06's gap, without excitons, local fields, phonons or spin–orbit coupling", "program": "dft", "known_error": "We have no test on magnets, and in our tests on 54 other crystals with direct gaps over 1.2 eV, it missed the refractive index measured below the gap by 3% on average."}, "notes": ["The onsets share the error of HSE06's gap. In our tests on nine magnetic oxides of copper, HSE06's gap was always wider than the measured one, by 1.4 eV on average.", "Coordinates of k are in the reciprocal axes of the conventional cell.", "The remaining notes are on the crystal's structure and ground state.", "r²SCAN binds monovalent Cu in oxides too weakly against divalent Cu and the metal, by about 0.1 eV for each Cu atom in our test against measurement. So it makes Cu₂O unstable against CuO and Cu, though the real one is stable.", "Without a U, the gap in r²SCAN+rVV10 of a compound with moments on an open d shell can be several times too narrow.", "r²SCAN+rVV10 can choose the wrong magnetic order, or give one to a crystal that really has none."], "caution": "Some of these results are doubtful; see the notes after them.", "values": {"refractive_index_at_long_wavelengths": 1.54, "electronic_permittivity": 2.38, "refractive_index_at_589_nm": 1.56, "refractive_index_at_589_nm_by_polarisation": {"at 15° from a": 1.52, "along b": 1.54, "at 38° from c": 1.62}, "birefringence_at_long_wavelengths": 0.096, "birefringence_at_589_nm": 0.101, "abbe_number": 44, "onset_of_direct_absorption_at_1_per_μm_eV": 4.38, "onset_above_band_gap_eV": 0.06, "onset_of_direct_absorption_at_10_per_μm_eV": 4.88, "direct_absorption_at_589_nm_per_μm": 0, "efficiency_of_an_ideal_solar_cell_0.5_μm_thick_by_direct_absorption_percent": 0.0}, "structure": {"cell": {"a": 7.595, "b": 7.839, "c": 7.84, "beta": 112.84}, "sites": [["N", "4e", 0.3695, 0.0905, 0.7575], ["H", "4e", 0.0945, 0.7237, 0.8204], ["H", "4e", 0.2645, 0.1342, 0.6393], ["H", "4e", 0.3369, 0.0357, 0.8599], ["H", "4e", 0.4243, 0.6846, 0.8245], ["Cu", "2a", 0, 0, 0], ["C", "4e", 0.0129, 0.2054, 0.293], ["C", "4e", 0.4493, 0.623, 0.7096], ["O", "4e", 0.076, 0.2305, 0.9531], ["O", "4e", 0.0705, 0.0642, 0.2589], ["O", "4e", 0.3141, 0.5883, 0.5622]], "relaxed_in": "r²SCAN+rVV10", "starting_structure": "a measured one from the Crystallography Open Database"}, "ground_state": {"method": "r²SCAN+rVV10", "program": "dft", "energy_above_hull_meV_per_atom": 155, "magnetic_order": "antiferromagnetic"}, "notes_on_the_results": {"notes": ["Every transition is moved up by 2.80 eV, which makes the least direct gap 4.32 eV, as in HSE06. That is also its band gap.", "The transition across r²SCAN+rVV10's least direct gap, at the zone-boundary point k = (0.5, 0.5, −0.5), is forbidden or nearly so: its Kane energy 2|p|²/m is under 0.01 eV. No transition at that point up to 3.0 eV higher has a mean Kane energy of 1 eV.", "Some polarisation reaches 1 per μm at 4.36 eV, but from 4.48 to 4.84 eV none does, and only at 4.97 eV do they all. The first polarisation lies along b and the last perpendicular to the bc plane, 90° apart. In between, the strongest absorption falls back to 0.00 per μm, at 4.70 eV.", "Up to 11 eV, the mean ε₂, smoothed by 0.1 eV, has peaks of 1.5 at 5.0 eV, 0.58 at 6.1 eV, 0.91 at 7.0 eV and 2.5 at 9.1 eV.", "The shift exceeds the gap that it corrects, so the strength of the absorption near the edge is uncertain. Where that absorption is strong, the index is uncertain too, even at long wavelengths. In a magnet one shift for all transitions is crude, and those within an ion's own shell, which colour many such crystals, are missing. Local fields would lower the index and the absorption most for light polarised perpendicular to its layers. In our tests on four layered semiconductors, that index less the one within the layers was 0.2 to 0.6 too high, so a large birefringence may be half the real one, and a small one many times too small or of the wrong sign.", "A weaker band lies below the main absorption, and the onset at 1 per μm may be either's."]}, "run_times": {"this_property": ["HSE06 single point with band energies (42 atoms, 20 k-points, bands at 6 k-points, spin-polarised): 96 s on 16 vCPUs (AMD EPYC).", "r²SCAN+rVV10 single point with independent-particle optics, 2 runs (42 atoms, 90 k-points, spin-polarised): 1.7 min (1 k-point for the optics, 55 empty bands) and 26 min (104 empty bands, k·p interpolation between the k-points) on 16 vCPUs (AMD EPYC).", "Together these used 7.9 vCPU-hours."]}}